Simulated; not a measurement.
{"material": "amorphous SiO₂/largely crystalline HfO₂ with an oxide layer of 50% Nb and 50% Zr", "family": "dipole layers between amorphous silica and largely crystalline hafnia", "design": {"dopant": "Nb", "codopant": "Zr", "share": 50}, "added_cations_1e14_per_cm2": {"Nb": 3.63, "Zr": 3.63}, "method": "Learned potentials made this structure. NEP89 quenched the two films, and PET-MAD relaxed them, and then, with every mass set to 25 u, melted the middle of the stack at 5000 K, held it at 3200 K for 4.5 ps, cooled it to 1400 K in 9 ps and then to 100 K, and relaxed it. r²SCAN at 500 eV (PAW, Γ point, dipole correction) then relaxed it for up to 12 steps, towards 0.12 eV/Å. Atoms tagged 0 stayed where the potentials put them, and those tagged 2 moved as one body. The undoped stacks' and crystalline oxides' values were calculated beforehand in the DFT code, with the same PAW files. A threshold shift is the vacuum step of a blank, which is the same stack with a layer of HfO₂, less this stack's.", "check_against_measurements": "This method missed its check: for six elements, differences between mean shifts were 0.32 V off, where 0.25 was allowed and predicting no change gives 0.44. That supports a large change's direction, and not its size. The other quantities are unchecked. No measured shift was compared for Nb. No measured shift was compared for Zr.", "limits": "There is no silicon channel, gate metal or fixed charge, and the layer was put at the interface by hand. The potentials have no explicit long-range electrostatics. PET-MAD's energies favour large dipoles more than r²SCAN's do, so it probably exaggerates differences between layers. The slab's free faces can set its gap. The melt's height is fixed by an assumed volume for each oxide, which the added thickness mostly repeats.", "note": "This is one small glass. Its step scatters from glass to glass by 0.6 to 1.2 V, depending on the layer, so only the mean of many is a prediction. A state's shares are as the DFT code divides it among the atoms, and another division would give other shares.", "zero_of_the_shifts": "The blank only adds HfO₂ to HfO₂, which should shift nothing, yet its vacuum step lies 0.26 ± 0.05 V from that of the stack with no layer, for an unknown cause. So the zero of these shifts is unsure by about that much, and those from the blank were mostly more negative than the measured ones. This layer's mean shift is negative from the blank and positive from the stack with no layer, so the calculation doesn't show which way it moves a threshold.", "threshold_shift_of_all_cells_V": {"mean": -0.132, "standard_error": 0.067, "cells": 126, "mean_from_the_stack_with_no_layer": 0.133}, "r2SCAN": {"vacuum_step_hafnia_less_silica_eV": -1.403, "slab_gap_eV": 3.561, "highest_filled_state_shares": {"O": 0.95, "Si": 0.0, "Hf": 0.02, "Zr": 0.02, "Nb": 0.01}, "lowest_empty_state_shares": {"O": 0.37, "Si": 0.0, "Hf": 0.14, "Zr": 0.02, "Nb": 0.47}, "threshold_shift_V": -0.189, "largest_force_left_eV_per_angstrom": 0.096, "dopants": {"Nb": {"effective_coordination_number": 3.96, "oxygen_bond_angstrom": 1.87, "share_of_its_oxygens_on_Si": 0.12, "share_of_its_oxygens_on_Hf": 0.62}, "Zr": {"effective_coordination_number": 5.05, "oxygen_bond_angstrom": 2.07, "share_of_its_oxygens_on_Si": 0.33, "share_of_its_oxygens_on_Hf": 0.4}}, "Si_O_Si_bridges": 40, "oxygens_on_one_Si": 16, "O_O_bonds": 0}, "structure_from_the_learned_potentials": {"cell_angstrom": [10.5, 10.5, 30.0], "elements": "O O O Si O O Si O O Si Si Si O O Si Si O Si O Si O Si Si Si O O Si O Si O O O Si Si O O Si O O Si O O Si O O O O O O O O O O Si O Si Si O O Si O O O O O O O O Si O O O O O O O Hf Hf Hf Hf Hf Hf O Hf O Hf O O O O Hf O Hf O O O Hf O O Hf O O O O O O Hf Hf O O O O Hf Hf O O O O O O O O O O Hf O O O O O Hf Hf Hf Hf O Hf O Hf O O O O O Hf Zr Zr O Nb O O O O Nb O O Zr O O O O Nb O O Zr O O Nb O O O", "tags": "10010000100000111011110111110010001010000100001011110011000110000111010121122221211111121222112222112211111121212121211121222121221122221212122111111111111111111111111111", "positions_angstrom": [[0.377, 5.101, 16.935], [1.394, 6.51, 7.692], [8.62, 4.161, 5.435], [0.563, 6.351, 11.15], [8.257, 10.079, 8.975], [5.277, 7.773, 5.907], [3.845, 8.242, 6.475], [9.301, 0.424, 6.873], [5.471, 8.894, 9.772], [4.896, 7.31, 9.185], [1.675, 0.043, 9.061], [8.517, 4.153, 8.563], [9.757, 8.275, 7.606], [2.667, 0.768, 8.024], [7.004, 9.509, 10.113], [7.231, 1.985, 11.056], [3.825, 3.053, 14.17], [6.628, 7.547, 6.761], [4.486, 6.173, 10.207], [3.213, 1.354, 11.353], [4.134, 2.03, 10.209], [6.196, 7.979, 12.413], [4.367, 3.67, 6.478], [2.794, 5.656, 19.861], [10.467, 7.038, 12.52], [8.766, 2.536, 11.281], [9.182, 4.127, 11.304], [0.2, 4.755, 11.111], [2.022, 5.938, 6.31], [6.277, 7.185, 8.328], [7.317, 8.332, 11.244], [3.202, 4.806, 6.343], [3.911, 0.792, 7.013], [8.727, 9.536, 7.524], [6.562, 2.637, 9.719], [3.847, 7.892, 8.079], [1.103, 6.575, 16.79], [3.892, 2.138, 6.055], [4.679, 3.568, 8.067], [0.535, 7.675, 8.413], [0.061, 2.708, 6.604], [6.385, 2.467, 12.348], [7.195, 4.681, 6.105], [7.486, 8.92, 6.693], [1.434, 8.998, 8.657], [0.747, 5.16, 5.593], [5.974, 9.288, 13.318], [3.81, 9.864, 6.232], [0.003, 7.101, 9.836], [6.992, 0.394, 10.956], [4.831, 8.863, 18.456], [2.398, 2.616, 12.001], [7.202, 4.192, 7.643], [10.064, 4.243, 6.255], [6.391, 3.717, 14.778], [3.656, 6.36, 11.625], [5.148, 2.332, 8.996], [7.341, 6.294, 6.044], [0.371, 0.977, 8.859], [2.789, 3.725, 13.143], [2.245, 0.257, 10.586], [2.702, 7.331, 5.72], [9.688, 4.899, 7.706], [8.979, 2.593, 8.68], [5.714, 4.137, 5.627], [2.146, 6.69, 11.188], [3.602, 5.019, 12.495], [8.372, 4.78, 10.037], [9.943, 1.676, 7.728], [4.414, 7.707, 12.233], [5.21, 1.019, 8.009], [4.074, 0.656, 12.565], [9.894, 0.758, 24.565], [0.792, 7.179, 18.287], [6.788, 6.475, 19.887], [1.145, 3.152, 22.549], [2.897, 4.569, 23.03], [1.145, 1.906, 24.137], [8.15, 7.151, 24.14], [10.02, 5.46, 18.987], [6.397, 4.57, 23.03], [7.491, 5.214, 14.064], [2.628, 6.337, 16.431], [7.857, 7.957, 20.48], [2.615, 2.163, 20.51], [4.499, 2.778, 20.467], [5.202, 1.06, 19.903], [8.156, 8.4, 22.557], [9.536, 2.121, 14.958], [1.146, 5.679, 22.75], [9.898, 9.815, 23.043], [1.148, 8.401, 22.557], [1.254, 0.763, 20.489], [2.66, 0.928, 18.229], [9.901, 8.447, 24.519], [2.896, 8.449, 24.513], [8.146, 1.904, 24.135], [2.894, 3.202, 24.505], [1.469, 2.512, 16.539], [8.254, 3.237, 20.324], [9.895, 3.2, 24.51], [4.645, 0.431, 22.746], [9.698, 4.495, 20.85], [6.354, 3.741, 17.543], [6.326, 3.934, 20.493], [2.324, 7.032, 20.517], [4.057, 7.615, 17.063], [4.683, 9.726, 20.129], [4.648, 5.683, 22.742], [10.131, 9.903, 20.979], [6.394, 3.2, 24.501], [0.582, 9.953, 18.834], [2.894, 9.817, 23.039], [5.742, 5.172, 18.725], [2.901, 6.006, 24.558], [4.012, 3.55, 18.682], [8.148, 0.427, 22.751], [0.401, 10.338, 15.826], [9.466, 9.518, 13.716], [2.669, 9.777, 20.799], [2.896, 0.761, 24.561], [6.505, 6.499, 12.92], [1.144, 0.429, 22.752], [4.643, 3.157, 22.546], [6.396, 9.818, 23.038], [8.73, 6.657, 17.859], [6.398, 6.007, 24.557], [3.391, 4.652, 20.955], [8.152, 3.152, 22.549], [8.149, 5.68, 22.746], [3.992, 9.364, 13.83], [2.066, 2.868, 18.428], [4.644, 1.907, 24.131], [4.649, 7.153, 24.136], [9.897, 6.005, 24.562], [9.898, 4.566, 23.034], [8.735, 1.181, 17.294], [1.148, 7.152, 24.141], [5.966, 6.599, 17.155], [6.399, 8.449, 24.51], [9.755, 7.108, 20.386], [4.647, 8.405, 22.554], [6.394, 0.76, 24.559], [0.855, 8.27, 20.134], [0.24, 3.652, 15.382], [5.47, 1.994, 13.983], [1.99, 8.858, 13.547], [7.639, 7.497, 16.682], [8.761, 3.937, 18.523], [8.294, 1.291, 20.069], [0.329, 7.363, 15.567], [8.048, 6.901, 15.027], [2.123, 0.17, 16.556], [8.29, 9.194, 18.949], [2.503, 8.96, 17.015], [7.658, 2.955, 16.357], [8.764, 4.44, 15.583], [4.56, 8.204, 15.287], [6.448, 9.351, 20.97], [3.477, 0.32, 15.217], [0.302, 8.273, 13.914], [3.948, 6.13, 18.785], [0.279, 1.993, 19.264], [8.907, 0.242, 15.274], [8.759, 4.646, 12.748], [1.428, 4.191, 13.896], [9.254, 0.28, 18.846], [6.954, 1.257, 15.236], [1.535, 4.784, 19.222], [7.941, 9.272, 16.33]]}, "structure_after_r2SCAN": {"cell_angstrom": [10.5, 10.5, 30.0], "elements": "O O O Si O O Si O O Si Si Si O O Si Si O Si O Si O Si Si Si O O Si O Si O O O Si Si O O Si O O Si O O Si O O O O O O O O O O Si O Si Si O O Si O O O O O O O O Si O O O O O O O Hf Hf Hf Hf Hf Hf O Hf O Hf O O O O Hf O Hf O O O Hf O O Hf O O O O O O Hf Hf O O O O Hf Hf O O O O O O O O O O Hf O O O O O Hf Hf Hf Hf O Hf O Hf O O O O O Hf Zr Zr O Nb O O O O Nb O O Zr O O O O Nb O O Zr O O Nb O O O", "tags": "10010000100000111011110111110010001010000100001011110011000110000111010121122221211111121222112222112211111121212121211121222121221122221212122111111111111111111111111111", "positions_angstrom": [[0.191, 5.073, 16.796], [1.394, 6.51, 7.692], [8.62, 4.161, 5.435], [0.551, 6.369, 11.156], [8.257, 10.079, 8.975], [5.277, 7.773, 5.907], [3.845, 8.242, 6.475], [9.301, 0.424, 6.873], [5.471, 8.871, 9.817], [4.896, 7.31, 9.185], [1.675, 0.043, 9.061], [8.517, 4.153, 8.563], [9.757, 8.275, 7.606], [2.667, 0.768, 8.024], [7.031, 9.497, 10.114], [7.204, 1.969, 11.091], [3.72, 3.032, 14.165], [6.628, 7.547, 6.761], [4.476, 6.128, 10.151], [3.217, 1.32, 11.32], [4.103, 2.045, 10.185], [6.252, 7.847, 12.296], [4.367, 3.67, 6.478], [2.552, 5.484, 19.774], [10.517, 7.104, 12.523], [8.744, 2.526, 11.288], [9.174, 4.118, 11.318], [0.179, 4.774, 11.116], [2.022, 5.938, 6.31], [6.277, 7.185, 8.328], [7.389, 8.266, 11.165], [3.202, 4.806, 6.343], [3.911, 0.792, 7.013], [8.727, 9.536, 7.524], [6.548, 2.614, 9.743], [3.847, 7.892, 8.079], [0.912, 6.543, 16.681], [3.892, 2.138, 6.055], [4.679, 3.568, 8.067], [0.535, 7.675, 8.413], [0.061, 2.708, 6.604], [6.362, 2.445, 12.389], [7.195, 4.681, 6.105], [7.486, 8.92, 6.693], [1.434, 8.998, 8.657], [0.747, 5.16, 5.593], [6.046, 9.127, 13.244], [3.81, 9.864, 6.232], [-0.009, 7.105, 9.832], [6.999, 0.367, 10.979], [4.472, 8.78, 18.446], [2.358, 2.537, 11.988], [7.202, 4.192, 7.643], [10.064, 4.243, 6.255], [6.235, 3.626, 14.812], [3.641, 6.287, 11.564], [5.148, 2.332, 8.996], [7.341, 6.294, 6.044], [0.371, 0.977, 8.859], [2.718, 3.686, 13.098], [2.249, 0.222, 10.578], [2.702, 7.331, 5.72], [9.688, 4.899, 7.706], [8.979, 2.593, 8.68], [5.714, 4.137, 5.627], [2.144, 6.661, 11.143], [3.567, 4.941, 12.424], [8.356, 4.764, 10.048], [9.943, 1.676, 7.728], [4.429, 7.611, 12.187], [5.21, 1.019, 8.009], [4.123, 0.604, 12.484], [9.609, 0.517, 24.492], [0.631, 7.124, 18.189], [6.647, 6.329, 19.8], [0.86, 2.911, 22.476], [2.612, 4.328, 22.957], [0.86, 1.665, 24.063], [7.866, 6.91, 24.067], [9.826, 5.332, 18.878], [6.112, 4.329, 22.956], [7.347, 5.059, 13.995], [2.446, 6.308, 16.322], [7.664, 7.836, 20.393], [2.455, 1.867, 20.314], [4.293, 2.655, 20.362], [5.053, 0.943, 19.852], [7.871, 8.159, 22.484], [9.395, 2.086, 14.864], [0.862, 5.438, 22.676], [9.613, 9.574, 22.97], [0.863, 8.16, 22.483], [0.942, 0.682, 20.54], [2.644, 0.882, 17.847], [9.616, 8.206, 24.446], [2.611, 8.208, 24.44], [7.861, 1.663, 24.062], [2.609, 2.96, 24.432], [1.266, 2.485, 16.389], [8.004, 3.112, 20.209], [9.61, 2.959, 24.437], [4.36, 0.19, 22.673], [9.449, 4.317, 20.766], [6.21, 3.615, 17.564], [6.083, 3.828, 20.474], [2.052, 6.826, 20.475], [3.876, 7.545, 16.972], [4.41, 9.648, 20.106], [4.363, 5.442, 22.668], [9.834, 9.674, 20.903], [6.109, 2.959, 24.427], [0.412, 9.875, 18.809], [2.609, 9.576, 22.966], [5.527, 5.091, 18.644], [2.616, 5.765, 24.485], [3.8, 3.445, 18.604], [7.863, 0.186, 22.677], [0.386, 10.264, 15.45], [9.364, 9.503, 13.519], [2.36, 9.63, 20.746], [2.611, 0.52, 24.488], [6.509, 6.325, 12.698], [0.859, 0.188, 22.678], [4.358, 2.916, 22.473], [6.111, 9.577, 22.965], [8.556, 6.518, 17.716], [6.113, 5.766, 24.484], [3.068, 4.426, 20.876], [7.867, 2.91, 22.475], [7.864, 5.439, 22.673], [4.065, 9.246, 13.715], [1.873, 2.691, 18.297], [4.36, 1.666, 24.057], [4.364, 6.912, 24.063], [9.612, 5.764, 24.489], [9.613, 4.326, 22.961], [8.642, 1.053, 17.185], [0.863, 6.911, 24.068], [5.767, 6.561, 17.168], [6.114, 8.208, 24.437], [9.543, 6.954, 20.258], [4.362, 8.164, 22.481], [6.109, 0.519, 24.486], [0.659, 8.137, 20.062], [0.074, 3.648, 15.232], [5.327, 1.896, 13.983], [2.038, 8.873, 13.497], [7.459, 7.458, 16.633], [8.612, 3.776, 18.414], [8.178, 1.171, 19.969], [0.16, 7.378, 15.476], [7.695, 6.765, 14.993], [2.134, 0.169, 16.207], [8.036, 9.05, 18.814], [2.386, 8.961, 16.704], [7.528, 2.866, 16.34], [8.584, 4.363, 15.542], [4.56, 8.153, 15.252], [6.168, 9.148, 20.889], [3.653, 0.325, 15.038], [0.302, 8.399, 13.889], [3.719, 6.014, 18.742], [0.131, 1.854, 19.164], [8.798, 0.193, 15.082], [8.794, 4.586, 12.799], [1.34, 4.173, 13.794], [9.074, 0.115, 18.727], [6.842, 1.155, 15.182], [1.315, 4.634, 19.066], [8.008, 9.166, 16.193]]}, "run_times": ["melt and quench of 2 cells with the learned potential PET-MAD, 64 runs (170 atoms): 2,002 to 7,638 s each on 4 vCPUs (AMD EPYC, Intel Xeon).", "r²SCAN relaxation, 128 runs (170 atoms): 120 to 1,322 s each on 16 vCPUs (AMD EPYC, Intel Xeon).", "HSE06 single point, 4 runs (170 atoms): 693 to 792 s each on 16 vCPUs (AMD EPYC)."]}